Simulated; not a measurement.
{"series": "P in place of the Si on the dangling bonds in a stack of Si₂N₂O on Si(001)", "what_changes": "the site", "about": "These values are gathered from the members' own records, and the series may have further members that aren't given here. A pair of members is compared in the methods that have both. The methods disagree on it if two put it in opposite orders, each by more than any stated margin, and it's otherwise too close to tell if one is within that margin. Signs are counted likewise. A percentage is null where the mean size is within the margin. Agreement between methods doesn't show that they're right.", "quantities": [{"quantity": "the energy that passivation takes up, in eV, with atoms exchanged with their elements and the Fermi level at mid-gap in Si", "methods_and_checks": ["Plane-wave PAW DFT, with waves that fade out about a cutoff of 510 eV and end at 561, the one k-point (¼, ¼, ¼) and 0.01 eV of Gaussian smearing. The meta-GGA r²SCAN and the screened hybrid HSE06 each relaxed all the atoms, at a fixed lattice. The learned potential PET-MAD proposed the forms. Each defect is in its lowest held charge, and a group such as OH is whole unless a note says otherwise. A layer's band edges are calculated apart, in the same functional on a k-mesh, and lined up by the potential at its inner atoms. They are the bulk material's, and lack a thin layer's confinement, though a monolayer's are those of the lone sheet. A crystal's have r²SCAN's shift from spin–orbit coupling, which nothing else has, and a glass's lie in the tails of its bands. Against 10 measured activation energies of H₂'s reaction with dangling bonds and of the H's loss, with zero-point terms, HSE06 was 0.35 eV off on average (16% of their size). That missed our marks, but beat predicting no change between like cases. The others' mean misses were: HISS 0.36 eV (17%), r²SCAN 0.39 eV (18%). At the Si and Ge of a channel, its barriers counted from H₂ in the gas were on average 0.33 eV too low (21%), and its energies to free an H atom 0.48 eV too high (18%). Some of the measured barriers count from H₂ dissolved in the oxide, which could move that first error by 0.1 eV (6%) either way. Those are all in Si, SiGe, SiC or SiO₂, and no other material's, passivant's or step's energy was checked. r²SCAN's anharmonic X–H stretches were on average 2.6% from 12 measured ones, some of them on free surfaces. That failed our check, as it did no better between like cases than predicting no change. Against 10 measured levels of dangling bonds at Si and SiC under SiO₂, HSE06 was 0.58 eV off on average (28% of the gap). That failed our check, as it did no better between like cases than predicting no change. On Si its +1/0 levels were on average 0.31 eV too low (28%), and its 0/−1 levels 0.13 eV too high (12%). On SiC those of a C adatom over a second-layer C, which may not be the measured centre, were 2.01 eV too high (62%). Against 46 measured levels of main-group defects in bulk crystals, placed in the middle of such stacks' channels, HSE06 gave a value for 43, and was 0.13 eV off on average (7% of the gap). That missed our marks, but beat predicting no change between like cases. Against 24 measured levels of transition metals placed likewise, HSE06 was 0.18 eV off on average (13% of the gap). That passed our check. Against 9 measured levels in insulators, which are less surely assigned, HSE06 gave a value for 7, and was 0.54 eV off on average (8% of the insulator's calculated gap), mostly too low. That missed our marks, but beat predicting no change between like cases. Against 36 measured valence offsets at insulators, HSE06 was 0.73 eV off on average (36% of their size), mostly too low. That missed our marks, but beat predicting no change between like cases. HSE06's isotropic hyperfine couplings were a median of 22% from 9 measured ones. That missed our marks, but beat predicting no change between like cases."], "members": [{"member": "a dangling bond on Si, backed by three Si (a centre of the Pb family), at H119, 0.9 Å into the Si from interface 1, Si(001) under Si₂N₂O", "HSE06": -1.02, "HISS": -1.04, "r²SCAN": -0.99}, {"member": "a dangling bond on Si, backed by three Si, at H120, 1.0 Å into the Si from interface 2, Si(001) under Si₂N₂O", "HSE06": -1.22, "HISS": -1.23, "r²SCAN": -1.2}, {"member": "a dangling bond on Si, backed by two N and one O, at H176, 3.4 Å into the amorphous Si₂N₂O from interface 2, Si(001) under Si₂N₂O", "note": "At mid-gap HSE06 has the charge +1 when bare, and 0 with the passivant.", "HSE06": 1.83, "HISS": 1.97, "r²SCAN": 1.76}, {"member": "a dangling bond on Si, backed by two N and one O, at H178, 3.5 Å into the amorphous Si₂N₂O from interface 1, Si(001) under Si₂N₂O", "HSE06": 0.09, "HISS": 0.15, "r²SCAN": 0.29}], "agreement": {"margin": 0.05, "all methods": {"on_each_member's_sign": {"agree": 4, "disagree": 0}, "on_each_pair's_order": {"agree": 6, "disagree": 0}}, "HISS against HSE06": {"on_each_member's_sign": {"agree": 4, "disagree": 0}, "on_each_pair's_order": {"agree": 6, "disagree": 0}, "mean_difference": 0.0425, "mean_absolute_difference_as_percent_of_the_mean_size": 5.5, "mean_absolute_difference_in_changes_between_members_as_percent_of_their_mean_size": 5.4}, "r²SCAN against HSE06": {"on_each_member's_sign": {"agree": 4, "disagree": 0}, "on_each_pair's_order": {"agree": 6, "disagree": 0}, "mean_difference": 0.045, "mean_absolute_difference_as_percent_of_the_mean_size": 7.7, "mean_absolute_difference_in_changes_between_members_as_percent_of_their_mean_size": 8.0}}}]}